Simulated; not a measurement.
{"step": "SiH3SiH2* → SiH3* + SiH2*", "face": "δ-Ni₂Si(100)", "about": "Part of a network of reactions for the thermal atomic layer deposition of Ni2Si on itself. The slab was cut from the crystal at rev-vdW-DF2's lattice (a = 5.016, b = 3.715, c = 7.040 Å), and is 6.9 Å thick, with its lowest 44% of atoms held and Ni outermost. In rev-vdW-DF2 it had the lowest surface energy, by only 1 to 3%, of 57 endings of 9 low-index faces that aren't polar, each in its smallest cell, at chemical potentials midway between those of the film's equilibria with its two neighbouring solids. In rev-vdW-DF2's tests of this slab with Cl, CO and an adatom, a finer k-mesh than the energies' moved an energy of adsorption by up to 0.007 eV (0.5%), a wider cell (where the site was the same) by 0.009 eV (0.7%), and more held layers by 0.07 eV (5.0%), where the percentages are of those energies' mean size. The film is taken to be this form of the crystal, though it may grow in another, or be amorphous.", "method": "Plane-wave PAW DFT in our DFT code. rev-vdW-DF2 made the structures and vibrations, from starts that learned potentials proposed, and r²SCAN+rVV10, optB88-vdW and RPBE are single points on those structures. optB88-vdW is close kin to rev-vdW-DF2, so their agreement shows little, and RPBE has no dispersion, so it binds large fragments too weakly. A star marks what is adsorbed. Each fragment is alone in its cell on a clean face, where a film that grows is crowded and rough. Energies are electronic, with no zero-point energy unless they say so. The slab is Ni48Si24, with its lowest 32 atoms held, in a cell of 1.05 nm² by 22.5 Å, with a dipole correction. Its k-mesh is 2×2 shifted for structures and 3×3 for energies, which are extrapolated from a Gaussian smearing of 0.2 eV. Each energy had a search for lower electronic states. rev-vdW-DF2's also tested for a magnet, and the other methods have spin only where it found one. Wavenumbers are with the slab held still, so by the reduced mass the stretch of a bond to one of its atoms is too low, by up to about half where that atom is much the lighter. Reactants and products are each at their lowest found, and apart, from runs that aren't among those timed here. Atoms count as bonded within 1.22 times the sum of their covalent radii plus 0.1 Å, and hollows of different stacking aren't told apart.", "search": "The learned potential PET-MAD began 18 scans and 40 guesses with the bonds half made, and refined the lowest, which it also tried at 24 other places. Another learned potential climbed from 32 copies of the lowest tops. A second search began from a low pose of SiH3SiH2* that DFT had relaxed, and DFT also tried pulling that apart. DFT tried 4 of the lowest paths, and a lower one may exist. Moves between sites and conformers are taken to be faster than the step. One calculator jumped between all these structures, which is the likely cause of any warning on its trajectory's energy.", "known_errors": ["Against 15 barriers of small molecules on Ru, Rh, Ir and NiAl, derived from measurements (three are those of functionals that match molecular beams, one of them RPBE), the mean absolute error was 0.41 eV (46% of the mean size) in rev-vdW-DF2, 0.50 (55%) in r²SCAN+rVV10, 0.35 (39%) in optB88-vdW and 0.16 (18%) in RPBE. On average rev-vdW-DF2 put the 7 from the gas 0.56 eV (77%) too low, the 5 splittings on the surface 0.29 eV (31%) too low and the 3 recombinations 0.28 eV (22%) too high. In rev-vdW-DF2, 29 differences between them of over 0.2 eV (0.87 on average) were 58% off, and 86% had the right sign. So rev-vdW-DF2 missed our pass mark (0.2 eV and 25%, with differences under 50% off and 85% right in sign). RPBE met it. Trends between faces are barely tested. No measured case had a halogen, a precursor or a large ligand, or was on Mo or a silicide.", "A random 162 steps were searched again on PET-MAD alone, about three times as hard and from another seed. In rev-vdW-DF2 its top was over 0.1 eV lower (about 14% of a typical barrier) in 24, and that much higher in 11. Only 10 of the lower ones were converged saddles that lead to the products, and those were at most 0.5 eV lower.", "As a test of the program alone, VASP made r²SCAN+rVV10 single points on the same structures for 1099 steps of smaller fragments without spin. Its barriers differed from our DFT code's by a mean 0.004 eV (0.6% of their mean size), and by at most 0.03."], "outcome": "The top is a saddle that was converged on DFT's forces, with a negative curvature along its mode. DFT relaxations from its two sides gave the structures before and after it. Those could stop at 0.05 eV/Å, so either may be a shelf and no true minimum. The Si–Si distance is already 2.94 Å in the minimum before this saddle, as such a bond is stretched in the reactant too.", "top_above_the_reactants_eV": {"rev-vdW-DF2": 0.37, "r²SCAN+rVV10": 0.41, "optB88-vdW": 0.39, "RPBE": 0.42, "range": "0.05 eV, 13% of their mean size (0.04 eV without RPBE)"}, "reaction_energy_eV": {"rev-vdW-DF2": -0.35, "r²SCAN+rVV10": -0.5, "optB88-vdW": -0.21, "RPBE": -0.21, "range": "0.29 eV, 91% of their mean size (0.29 eV without RPBE)", "signs": "agree"}, "rates": {"about": "By transition-state theory, at kT/h over the highest in free energy of the top and the two sides, with no tunnelling, diffusion or count of equivalent paths. Where two fragments meet, a constant is per site, and is to be multiplied by both coverages. The adsorbate's atoms vibrate harmonically on a rigid slab, with imaginary modes and those under 50 cm⁻¹ raised to that, which understates the entropy of what is loosely bound.", "°C": [200, 300, 400], "forward": {"rev-vdW-DF2_zero_point_change_to_the_top_eV": -0.05, "rev-vdW-DF2_prefactor_over_the_top_at_300_°C_per_s": "2.7e+12", "log10_rate_constant_per_s": {"rev-vdW-DF2": [9.0, 9.6, 10.0], "r²SCAN+rVV10": [8.6, 9.3, 9.7], "optB88-vdW": [8.8, 9.4, 9.9], "RPBE": [8.4, 9.1, 9.6], "range": [0.6, 0.5, 0.4], "range_without_RPBE": [0.4, 0.3, 0.3]}}, "backward": {"rev-vdW-DF2_zero_point_change_to_the_top_eV": -0.03, "rev-vdW-DF2_prefactor_over_the_top_at_300_°C_per_s": "5.3e+12", "log10_rate_constant_per_s": {"rev-vdW-DF2": [5.4, 6.7, 7.6], "r²SCAN+rVV10": [3.3, 5.0, 6.2], "optB88-vdW": [6.6, 7.7, 8.5], "RPBE": [6.3, 7.5, 8.3], "range": [3.3, 2.7, 2.3], "range_without_RPBE": [3.3, 2.7, 2.3]}}}, "in_rev-vdW-DF2": {"apart": {"SiH3SiH2*": "Si to 3 Ni and 1 Si; H to 1 Ni (×2); Si to 2 Ni", "SiH2*": "Si to 3 Ni and 2 Si; H to 1 Ni", "SiH3*": "Si to 3 Ni; H to 1 Ni (×2)"}, "along_the_path": {"before": {"eV_against_the_top_on_the_structures_mesh": -0.36, "parting_Si1–Si4_Å": 2.94, "bonded": "Si to 3 Ni and 1 Si; H to 1 Ni (×2); Si to 2 Ni"}, "top": {"eV_against_the_top_on_the_structures_mesh": 0.0, "parting_Si1–Si4_Å": 3.44, "bonded": "Si to 3 Ni and 3 Si; H to 1 Ni (×2); Si to 2 Ni and 1 Si"}, "after": {"eV_against_the_top_on_the_structures_mesh": -0.03, "parting_Si1–Si4_Å": 3.6, "bonded": "Si to 3 Ni and 2 Si; H to 1 Ni (×3); Si to 3 Ni and 1 Si"}}, "at_the_top": {"bonds_to_the_slab_Å": {"Si1–Ni(s)": [2.21, 2.26, 2.43], "Si1–Si(s)": [2.89, 2.92, 2.92], "H2–Ni(s)": [1.64], "Si4–Ni(s)": [2.2, 2.43], "Si4–Si(s)": [2.88], "H7–Ni(s)": [1.65]}, "own_bonds_Å": {"Si1–H2": 1.67, "Si1–H3": 1.5, "Si4–H5": 1.5, "Si4–H6": 1.57, "Si4–H7": 1.66}, "bader_charge_e": 0.35, "bader_charges_e": {"Si1": 1.41, "H2": -0.51, "H3": -0.63, "Si4": 1.83, "H5": -0.63, "H6": -0.61, "H7": -0.51}, "work_function_eV": {"clean": 4.95, "with_it": 4.83}, "d_band_centre_of_the_bonded_atoms_when_clean_eV": -1.55, "largest_move_of_a_slab_atom_Å": 0.51, "wavenumbers_cm-1": "36i 150 165 268 307 312 402 451 460 522 571 651 681 889 1113 1221 1412 1479 1652 2100 2105", "structure_Å": "Si1 0.00 0.00 1.06; H2 1.57 -0.13 1.60; H3 -0.73 -0.87 2.03; Si4 -0.63 3.33 1.62; H5 -0.35 3.08 3.07; H6 -1.87 4.29 1.61; H7 0.63 4.37 1.31; Ni(s) -0.07 -0.11 -1.37; Si(s) 1.50 1.60 -0.87; Si(s) -2.32 0.27 -0.70; Si(s) 0.47 -2.28 -0.65; Ni(s) -0.74 1.81 0.03; Ni(s) 1.95 -0.60 0.08; Si(s) -1.17 4.11 -1.10; Ni(s) 0.93 3.78 -0.19"}}, "run_times": ["a search for a fragment's poses with the learned potential PET-MAD (79 atoms): 188 s on 16 vCPUs (AMD EPYC).", "a search for a step's saddles with the learned potential PET-MAD, 2 runs (79 atoms): 563 to 1,395 s each on 16 vCPUs (AMD EPYC, Intel Xeon).", "rev-vdW-DF2 search for a saddle and its ends in our DFT code, with the learned potential PET-MAD choosing the steps, 4 runs (79 atoms): 227 to 4,923 s each on 16 vCPUs (AMD EPYC, Intel Xeon).", "rev-vdW-DF2 relaxation of a slab in our DFT code (72 atoms): 23 s on 16 vCPUs (AMD EPYC).", "rev-vdW-DF2 single point on a slab in our DFT code, with a search for lower electronic states, 3 runs (72 to 79 atoms): 21 to 362 s each on 16 vCPUs (AMD EPYC).", "r²SCAN+rVV10 single point on a slab in our DFT code, with a search for lower electronic states, 2 runs (72 to 79 atoms): 89 to 410 s each on 16 vCPUs (AMD EPYC, Intel Xeon).", "optB88-vdW single point on a slab in our DFT code, with a search for lower electronic states, 2 runs (72 to 79 atoms): 32 to 51 s each on 16 vCPUs (AMD EPYC, Intel Xeon).", "RPBE single point on a slab in our DFT code, with a search for lower electronic states, 2 runs (72 to 79 atoms): 26 to 42 s each on 16 vCPUs (AMD EPYC, Intel Xeon).", "searches for saddles and their ends with a learned potential, and not DFT (79 atoms): 23 s on one shared H100.", "rev-vdW-DF2 force constants of an adsorbate by finite differences in our DFT code, 2 runs (79 atoms): 169 to 577 s each on 16 vCPUs (AMD EPYC, Intel Xeon)."]}